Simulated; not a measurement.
{"formula": "Nb2RuSi2", "space_group": "P4/mbm", "property": "optical response and colour of a metal", "method": {"name": "r²SCAN", "program": "dft", "known_error": "In our tests on 21 metals, its reflectance near 633 nm missed the measured one by 4 percentage points in the median, but by 19 to 28 in copper, TiN and AuAl₂, and in an earlier test by 38 in VN."}, "notes": ["The spectrum is that of independent particles, without local fields or spin–orbit coupling. The free electrons' damping isn't calculated, but taken as 0.1 eV. The transitions between bands are smeared by 0.1 eV, and their lifetimes, which would smooth peaks and dips, are left out.", "A reflectance is a flat surface's at normal incidence, and the colour is that of its mirror reflection in daylight. They and ε are means over polarisations. The film is free-standing and has that mean ε, and the sunlight is AM1.5G. The sphere is far smaller than the wavelength, and a value for a range is a mean over photon energy."], "caution": "Some of these results are doubtful; see the notes after them.", "structure": {"cell": {"a": 6.09, "c": 4.079}, "sites": [["Nb", "4g", 0.1598, 0.6598, 0], ["Ru", "2b", 0, 0, 0.5], ["Si", "4h", 0.3611, 0.8611, 0.5]], "relaxed_in": "r²SCAN", "starting_structure": "a calculated one from the Alexandria database"}, "values": {"unscreened_plasma_energy_of_free_electrons_eV": null, "polarisation_of_plasmon_and_onset": "none, as they are those of the mean ε", "lowest_plasmon_eV": null, "interband_onset_eV": null, "reflectance_percent": {"450 nm": 55, "550 nm": 53, "633 nm": 52, "650 nm": 52}, "permittivity_at_633_nm": {"ε1": 15, "ε2": 26}, "interband_ε2": {"0.5 eV": 24, "0.75 eV": 44, "1 eV": 29, "1.25 eV": 23, "1.5 eV": 23, "2 eV": 25, "3 eV": 23, "5 eV": 11}, "colour_CIELAB": {"L*": 77, "a*": 1, "b*": -2, "C*": 2}, "sunlight_absorbed_by_an_opaque_piece_percent": 46, "daylight_through_a_10_nm_film_percent": 16, "width_of_hyperbolic_range_eV": 0.0, "absorption_of_a_small_sphere_in_water_um2_per_um3": {"400 to 700 nm": 7.7, "700 to 1350 nm": 3.2}, "mean_interband_ε2_from_800_to_2500_nm": 31}, "ground_state": {"method": "r²SCAN", "program": "dft", "energy_above_hull_meV_per_atom": 56, "magnetic_order": "none"}, "notes_on_the_results": {"notes": ["In this method it is a semimetal, whose few free carriers depend on how the Fermi level is smeared. Their plasma energy comes out about 1.3 eV (1.3 across c and 1.2 along c), which is too rough to count as a value, and the plasmon gets none either.", "Up to 8 eV, the mean ε₂ of the transitions between bands has a local peak of 44 at 0.8 eV. It is already over 1 at 0.3 eV, the lowest energy that is looked at, so no onset is given.", "At 633 nm, by axis, ε is 16 + 31i across c and 12 + 16i along c. Depending on the polarisation, it reflects 56% across c and 44% along c, a contrast of 11 points by the unrounded values.", "The absorption of a small sphere of it in water has no strong, clear peak between 0.5 and 5 eV, but rises to 48 μm² per μm³ by 5 eV. The sphere's plasmon needs ε₁ near −3.5 and a small ε₂.", "From 2.86 eV to 3.74 eV, ε₁ is negative for one polarisation and positive for another, and that is the widest of several such stretches. But to count as hyperbolic it has to be larger in size than ε₂ in both, and no such range is 0.05 eV wide. Within that stretch it comes nearest at 3.40 eV, where ε is −4.2 + 18i across c and 11 + 25i along c."]}, "run_times": {"this_property": ["r²SCAN single point with independent-particle optics (10 atoms, 384 k-points, 96-point k-mesh for the optics, 128 bands, k·p interpolation between the k-points): 54 s on 4 vCPUs (AMD EPYC)."]}}